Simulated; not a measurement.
{"formula": "C12H13NO3", "space_group": "P2_1", "property": "orbital make-up of the electronic states", "method": {"name": "r²SCAN+rVV10, with Löwdin's projections of the states", "program": "our DFT code", "known_error": "In our tests on 61 crystals, our DFT code and VASP agreed within 0.05 eV on a centre and 1 point on a share nine times in ten, but another choice of orbitals often changes a share by 10 to 60% of itself, and typically moves a centre by 0.1 eV, or by 0.3 for an early metal's d and 0.7 for a metal's p."}, "notes": ["Our DFT code projects the states on free atoms' orbitals, made orthogonal by Löwdin's method, and our own script averages over energy, so counts and shares are approximate.", "A shell's centre is the mean energy of the middle 80% of its filled states, over all its element's atoms, and its marks are the means around their 10% and 90% points. Its count includes its share of the bonds, so a formally empty shell has one too.", "Energies are from the valence-band top, and states are counted down to −12 eV. A shell may have gaps between its marks, so its centre is a mean and needn't be a level. Weight in a distant band can pull a mark far out, and the centre too.", "The shares of the highest filled and the lowest empty state are means over any states that are degenerate with them. Those within 0.3 eV can differ, since a flatter band nearby can outweigh that state.", "The rest of the states lies in shells that aren't named, such as most elements' outer s, or in no orbital, as between the atoms.", "The remaining notes are on the crystal's structure and ground state.", "In a crystal of molecules, the gap in r²SCAN+rVV10 was typically 35 to 45% narrower than by G₀W₀ in our tests."], "caution": "Some of these results are doubtful; see the notes after them.", "structure": {"cell": {"a": 8.174, "b": 5.08, "c": 12.363, "beta": 99.88}, "sites": [["C", "2a", 0.0275, 0, 0.1281], ["C", "2a", 0.132, 0.7226, 0.6283], ["C", "2a", 0.1581, 0.6807, 0.5217], ["C", "2a", 0.1869, 0.8838, 0.104], ["C", "2a", 0.2034, 0.9383, 0.6878], ["C", "2a", 0.2542, 0.8565, 0.4727], ["C", "2a", 0.2786, 0.7986, 0.3587], ["C", "2a", 0.3, 0.1134, 0.6393], ["C", "2a", 0.3247, 0.0747, 0.532], ["C", "2a", 0.3454, 0.1619, 0.0149], ["C", "2a", 0.3446, 0.9568, 0.1872], ["C", "2a", 0.4104, 0.1969, 0.1353], ["H", "2a", -0.0112, 0.8942, 0.1961], ["H", "2a", 0.0711, 0.4768, 0.9425], ["H", "2a", 0.0405, 0.2091, 0.1488], ["H", "2a", 0.055, 0.5864, 0.6644], ["H", "2a", 0.1036, 0.5131, 0.475], ["H", "2a", 0.1747, 0.6713, 0.0938], ["H", "2a", 0.1853, 0.9708, 0.7717], ["H", "2a", 0.3048, 0.1918, 0.3231], ["H", "2a", 0.3547, 0.2827, 0.685], ["H", "2a", 0.3593, 0.3787, 0.1636], ["H", "2a", 0.4001, 0.2132, 0.4953], ["H", "2a", 0.4326, 0.7954, 0.1888], ["H", "2a", 0.455, 0.7138, 0.8502], ["O", "2a", 0.2207, 0.9843, 0.9997], ["O", "2a", 0.2646, 0.5722, 0.3204], ["O", "2a", 0.3875, 0.2726, 0.9379], ["N", "2a", 0.3164, 1.0029, 0.2979]], "relaxed_in": "r²SCAN+rVV10", "starting_structure": "a measured one from the Crystallography Open Database"}, "values": {"filled_shells": {"C 2p": {"electrons_per_atom": 2.7, "centre_eV": -4.47, "lower_mark_eV": -8.9, "upper_mark_eV": -0.9}, "H 1s": {"electrons_per_atom": 0.7, "centre_eV": -5.12, "lower_mark_eV": -9.7, "upper_mark_eV": -2.3}, "O 2p": {"electrons_per_atom": 4.6, "centre_eV": -3.12, "lower_mark_eV": -7.5, "upper_mark_eV": -0.4}, "N 2p": {"electrons_per_atom": 3.9, "centre_eV": -5.08, "lower_mark_eV": -10.0, "upper_mark_eV": -0.2}}, "shares_within_0.3_eV_of_the_valence_band_top_percent": {"C 2p": 51, "O 2p": 29, "N 2p": 17, "H 1s": 2, "the rest": 2}, "shares_within_0.3_eV_of_the_conduction_band_bottom_percent": {"C 2p": 77, "O 2p": 10, "N 2p": 7, "H 1s": 1, "the rest": 5}, "shares_of_the_highest_filled_state_percent": {"C 2p": 92, "O 2p": 4, "N 2p": 3, "the rest": 1}, "shares_of_the_lowest_empty_state_percent": {"C 2p": 79, "O 2p": 9, "N 2p": 7, "H 1s": 1, "the rest": 5}}, "ground_state": {"method": "r²SCAN+rVV10", "program": "our DFT code", "energy_above_hull_meV_per_atom": 158, "magnetic_order": "none"}, "notes_on_the_results": {"notes": ["What a shell has below the lowest energy that is counted, as in the 2s bands of N, O and F, is left out, so its count can be short. That limit may run through a band here, so the marks and centres of N 2p may depend on it.", "The remaining notes are on the crystal's structure and ground state.", "Its volume ends 5% smaller than in the measured structure from which it began. The calculation leaves out thermal and zero-point expansion."]}, "run_times": {"this_property": ["Our DFT code, r²SCAN+rVV10 single point with density of states (58 atoms, 45 k-points, 385-point k-mesh for the density of states): 4.1 min on 16 vCPUs (Intel Xeon)."]}}